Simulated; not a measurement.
{"formula": "Ba3UO6", "space_group": "P2_1/c", "property": "relaxed structure and formation energy", "method": {"name": "r²SCAN", "program": "dft", "known_error": "On compounds of Pa to Cm in our tests, with or without rVV10, it missed over 50 measured formation enthalpies by 0.07 to 0.08 eV per atom and 147 volumes by 2.2% on average. Its competing phases and elements may have used any of our builds. Put on one zero, their energies agreed within 0.13 meV per atom in nine of ten, but about one magnetic run in fifty ended in another state."}, "notes": ["A learned potential took the relaxation's first steps, and DFT finished it. No distortion of lower symmetry was looked for, except any that an order of spins or orbitals brings, so the crystal may be unstable against one.", "The values with spin–orbit coupling rest on a further run, with no atom moved. All the others leave it out. With Pa to Cm we haven't tested the coupling's effect on the formation energy against measurement, and it can differ much between functionals and between programs.", "The hull is built from a list of measured and predicted phases of these elements, in the same method. Most of those were relaxed by a learned potential and then loosely by DFT, which in a few left the potential's cell as it was.", "In our tests the cohesive energies of Th to Cm missed by up to 1 eV per atom.", "A label such as Ba1 counts that element's sites, in the structure's order.", "The formation energy is relative to bcc Ba, α-U and O₂ molecules.", "Uranium has no stable isotope, so this crystal is radioactive.", "Where empty 5f levels set the gap, that in r²SCAN can be far narrower than a hybrid functional's, and we haven't tested it against measurement.", "With spin–orbit coupling a gap in r²SCAN is usually too narrow, so it needn't be nearer the real one than the gap without."], "structure": {"cell": {"a": 6.321, "b": 6.501, "c": 11.03, "beta": 125.13}, "sites": [["Ba", "2a", 0, 0, 0], ["Ba", "4e", 0.2338, 0.0418, 0.746], ["U", "2d", 0.5, 0, 0.5], ["O", "4e", 0.1875, 0.1756, 0.4542], ["O", "4e", 0.2571, 0.7394, 0.4295], ["O", "4e", 0.3903, 0.0538, 0.2833]], "relaxed_in": "r²SCAN", "before_relaxation": {"source": "a guess, made by putting other elements into another crystal's structure, and relaxing or resizing it with learned potentials", "space_group": "P2_1/c", "cell": {"a": 6.301, "b": 6.519, "c": 10.988, "beta": 124.83}, "sites": [["Ba", "2a", 0, 0, 0], ["Ba", "4e", 0.2317, 0.0417, 0.7445], ["U", "2d", 0.5, 0, 0.5], ["O", "4e", 0.1879, 0.1748, 0.4569], ["O", "4e", 0.2558, 0.7409, 0.4283], ["O", "4e", 0.3891, 0.0565, 0.283]]}}, "values": {"formation_energy_eV_per_atom": -3.291, "energy_above_hull_meV_per_atom": 0, "cohesive_energy_eV_per_atom": 6.15, "band_gap_eV": 2.43, "gap_is_direct": false, "least_direct_gap_eV": 2.47, "density_g_per_cm3": 6.68, "volume_Å3_per_atom": 18.53, "magnetic_order": "none", "formation_energy_with_spin_orbit_eV_per_atom": -3.318, "band_gap_with_spin_orbit_eV": 2.04, "least_direct_gap_with_spin_orbit_eV": 2.07, "dimensions_of_bonding": 3, "is_polar": false, "nearest_neighbours_Å": {"U–O": 2.08, "Ba–O": 2.61}, "neighbours": {"Ba1": "6 O (2 at 2.61, 2 at 2.66 and 2 at 2.67 Å) [BaO₆ octahedron, angles 84 to 96°]", "Ba2": "8 O at 2.65 to 3.40 Å [1 more O at 3.82 Å]", "U": "6 O (2 at 2.08, 2 at 2.10 and 2 at 2.11 Å) [UO₆ octahedron]", "O1": "1 U at 2.08 Å and 4 Ba (2 at 2.61 to 2.68 and 2 at 3.08 to 3.18 Å)", "O2": "1 U at 2.11 Å and 4 Ba (2 at 2.67, 1 at 2.91 and 1 at 3.40 Å)", "O3": "1 U at 2.10 Å and 3 Ba (1 at 2.65, 1 at 2.66 and 1 at 2.76 Å)"}, "shortest_distances_of_other_pairs_Å": {"Ba–Ba": 3.72, "Ba–U": 3.76}, "lowest_mixture_of_other_formulas": [{"formula": "Ba2UO5", "space_group": "C2/c", "share_of_atoms": 0.8, "formation_energy_eV_per_atom": -3.374, "structure_is_from": "Alexandria"}, {"formula": "BaO", "space_group": "Fm-3m", "share_of_atoms": 0.2, "formation_energy_eV_per_atom": -2.759, "structure_is_from": "the Materials Project"}], "energy_above_that_mixture_meV_per_atom": -40}, "measured": ["Measured on Ba3UO6 (phase not stated): formation enthalpy -3210.4 kJ/mol (298.15 K, solution calorimetry)."], "notes_on_the_results": {"notes": ["Through its 6 O, Ba1 shares faces with 2 Ba, edges with 4 Ba, and corners with 2 Ba (Ba–O–Ba 104°) and 6 U. Through its 8 O, Ba2 shares faces with 1 Ba and 1 U, edges with 6 Ba and 2 U, and corners with 7 Ba and 1 U. Through its 6 O, U shares faces with 2 Ba, edges with 4 Ba, and corners with 8 Ba.", "Another structure of this formula, one built by analogy with a form of Ca₃UO₆, in space group R-3, lies 15 meV per atom above the crystal.", "The relaxed crystal is itself among the listed phases, one built by analogy with a form of Sr₃UO₆.", "No moments survive from a start with parallel spins.", "The band gap is indirect, from Γ to the zone-boundary point k = (0.5, 0, −1). The least direct gap lies at Γ. Here k is in the reciprocal axes of the conventional cell."]}, "run_times": {"relaxation_and_ground_state": ["The learned potential PET-OMat, first guess at the structure, which DFT may not use (20 atoms): 7 s on 4 vCPUs (AMD EPYC).", "r²SCAN single point, 2 runs (20 atoms, 24 k-points): 15 s and 38 s (spin-polarised) on 4 vCPUs (Intel Xeon).", "r²SCAN single point (20 atoms, 96 k-points): 24 s on 16 vCPUs (Intel Xeon).", "r²SCAN relaxation (20 atoms, 24 k-points, 6 steps): 34 s on 16 vCPUs (Intel Xeon).", "r²SCAN single point with band energies (20 atoms, 24 k-points, bands at 85 k-points): 15 s on 16 vCPUs (Intel Xeon).", "r²SCAN single point with band energies (20 atoms, 24 k-points, bands at 19 k-points): 23 s on 4 vCPUs (Intel Xeon).", "r²SCAN+SOC single point with band energies, 2 runs (20 atoms, 24 k-points): 25 s (bands at 14 k-points) and 40 s (with a search for the band edges over many further k-points) on 16 vCPUs (Intel Xeon).", "Together these used 42 vCPU-minutes."]}}